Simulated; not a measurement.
{"formula": "Ba2MgAu3Ga4", "space_group": "P-4m2", "property": "Bader charges", "method": {"name": "r²SCAN, with Bader's analysis of the density", "program": "our DFT code", "known_error": "In our tests on over 100 crystals, our DFT code's and VASP's mean charges of an element differed by 0.01 e in the median, and by about 0.3 e at most, in perchlorates, where our DFT code's match a calculation with all the electrons."}, "notes": ["Sites are numbered by element in the order of the structure's list, and are given only where an element's atoms differ by 0.05 e or more.", "A Bader charge is not an oxidation state: in a salt it's usually smaller, and in an alloy it also counts how the atoms share the space.", "Our own script averages the atoms' charges, and gives any maximum of the density on a bond between two like atoms of a non-metal or metalloid to those atoms.", "Electrons between the atoms, as in an electride, count as an atom's unless the density has a maximum there.", "The values leave out spin–orbit coupling."], "structure": {"cell": {"a": 4.602, "c": 10.991}, "sites": [["Ba", "2g", 0, 0.5, 0.2568], ["Mg", "1a", 0, 0, 0], ["Au", "1b", 0.5, 0.5, 0], ["Au", "2g", 0, 0.5, 0.6213], ["Ga", "1c", 0.5, 0.5, 0.5], ["Ga", "1d", 0, 0, 0.5], ["Ga", "2g", 0, 0.5, 0.8642]], "relaxed_in": "r²SCAN", "starting_structure": "a calculated one from the Alexandria database"}, "values": {"mean_charges_e": {"Ba": 1.27, "Mg": 1.41, "Au": -1.17, "Ga": -0.11}, "charges_of_unlike_sites_e": {"Au1": -1.22, "Au2": -1.14, "Ga1": 0.32, "Ga2": 0.34, "Ga3": -0.55}, "mean_basin_volumes_Å3": {"Ba": 26.1, "Mg": 8.2, "Au": 28.9, "Ga": 21.4}}, "ground_state": {"method": "r²SCAN", "program": "our DFT code", "energy_above_hull_meV_per_atom": 80, "magnetic_order": "none"}, "run_times": {"this_property": ["Our DFT code, r²SCAN single point with Bader charges (10 atoms, 384 k-points): 45 s on 4 vCPUs (AMD EPYC)."]}}